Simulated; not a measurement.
{"formula": "HgZnSeS", "space_group": "R3m", "property": "Seebeck coefficient against doping and temperature", "of": {"carriers": "electrons"}, "method": {"name": "Boltzmann equation at a constant relaxation time, on HSE06's bands with spin–orbit coupling, as our own script fitted them to its levels and r²SCAN's", "program": "The DFT code and BoltzTraP2 26.3.1", "known_error": "In our tests on 16 doped crystals with gaps under 1 eV in r²SCAN, it missed 66 measured coefficients by 20 μV/K in the median, and nine in ten by under 70."}, "notes": ["BoltzTraP2 interpolated the bands from 216 k-points that symmetry leaves distinct, and misses further points near the edges by about 2 meV.", "Each mass is that of one parabolic band with as many electrons and the same conductivity or Seebeck coefficient.", "The values without an axis are for grains of all orientations side by side.", "While one sign of carrier conducts, the coefficient depends on how the relaxation time changes with energy, and not on its length. The second set of values has scattering in proportion to the density of states, which in doped crystals missed measurements by more, nearly always falling short, and sometimes had the wrong sign.", "The highest power factor is sought among the dopings of 10¹⁷ to 10²¹ per cm³ that give the coefficient the carriers' own sign, and leave the Fermi level within 0.5 eV of the gap.", "Doping only moves the Fermi level in the static crystal's bands, which is crude at 10²¹ per cm³. Phonon drag and polarons are left out, and whether the crystal can be so doped or so heated isn't calculated.", "The remaining notes are on the crystal's structure and ground state.", "Without spin–orbit coupling, a narrow gap in r²SCAN+rVV10 of a compound of Sb, Te, Hg or Tl can be too wide as well as too narrow."], "caution": "Some of these results are doubtful; see the notes after them.", "values": {"net_doping_per_cm3": [1e+18, 1e+19, 1e+20, 1e+21], "seebeck_coefficient_microvolt_per_K": {"300 K": [-212, -71, null, null], "600 K": [-302, -131, null, null], "900 K": [-360, -178, null, null]}, "seebeck_coefficient_with_scattering_by_density_of_states_microvolt_per_K": {"300 K": [-163, -38, null, null], "600 K": [-244, -80, null, null], "900 K": [-296, -117, null, null]}, "seebeck_coefficient_by_axis_microvolt_per_K": {"a": {"300 K": [-212, -71, null, null], "600 K": [-302, -130, null, null], "900 K": [-359, -177, null, null]}, "c": {"300 K": [-213, -72, null, null], "600 K": [-303, -132, null, null], "900 K": [-361, -179, null, null]}}, "conductivity_over_relaxation_time_1e18_per_ohm_m_s": {"300 K": [0.24, 2.1, null, null], "600 K": [0.22, 2.0, null, null], "900 K": [0.2, 1.9, null, null]}, "conductivity_over_relaxation_time_by_axis_1e18_per_ohm_m_s": {"a": {"300 K": [0.24, 2.1, null, null], "600 K": [0.22, 2.0, null, null], "900 K": [0.2, 1.9, null, null]}, "c": {"300 K": [0.25, 2.2, null, null], "600 K": [0.23, 2.1, null, null], "900 K": [0.21, 2.0, null, null]}}, "undoped_seebeck_coefficient_microvolt_per_K": {"900 K": -455}, "undoped_seebeck_coefficient_with_scattering_by_density_of_states_microvolt_per_K": {"900 K": -650}, "undoped_seebeck_coefficient_by_axis_microvolt_per_K": {"a": {"900 K": -419}, "c": {"900 K": -527}}, "undoped_conductivity_over_relaxation_time_1e18_per_ohm_m_s": {"900 K": 0.0035}, "undoped_conductivity_over_relaxation_time_by_axis_1e18_per_ohm_m_s": {"a": {"900 K": 0.0035}, "c": {"900 K": 0.0035}}, "undoped_carriers_of_each_sign_per_cm3": {"900 K": 1.5e+16}, "fermi_level_above_the_conduction_band_bottom_eV": {"300 K": [0.01, 0.14, null, null], "600 K": [-0.05, 0.12, null, null], "900 K": [-0.13, 0.09, null, null]}, "conductivity_mass_in_electron_masses": {"300 K": [0.12, 0.13, null, null], "600 K": [0.13, 0.14, null, null], "900 K": [0.14, 0.15, null, null]}, "seebeck_mass_in_electron_masses": {"300 K": [0.11, 0.11, null, null], "600 K": [0.11, 0.12, null, null], "900 K": [0.12, 0.12, null, null]}, "highest_power_factor_over_relaxation_time_1e10_W_per_m_K2_s": {"300 K": 1.3, "600 K": 3.5, "900 K": 6.3}, "doping_at_that_power_factor_per_cm3": {"300 K": 3e+18, "600 K": 9e+18, "900 K": 2e+19}, "seebeck_coefficient_at_that_power_factor_microvolt_per_K": {"300 K": -131, "600 K": -136, "900 K": -135}, "gap_of_these_bands_eV": 1.18}, "structure": {"cell": {"a": 4.069, "c": 20.016}, "sites": [["Hg", "3a", 0, 0, 0], ["Zn", "3a", 0, 0, 0.4971], ["Se", "3a", 0, 0, 0.8687], ["S", "3a", 0, 0, 0.3819]], "relaxed_in": "r²SCAN+rVV10", "starting_structure": "a calculated one from the Alexandria database"}, "ground_state": {"method": "r²SCAN+rVV10", "program": "dft", "energy_above_hull_meV_per_atom": 84, "magnetic_order": "none"}, "notes_on_the_results": {"notes": ["The bands are r²SCAN's, corrected by a fit to HSE06's own levels at 59 k-points. Near the edges the fit misses a point that is left out of it by about 4 meV, on average.", "The bands have a gap of 1.18 eV, against a gap of 0.61 eV in r²SCAN with spin–orbit coupling.", "Within 0.3 eV of their bottom, the conduction bands have minima at Γ (one valley).", "The undoped values hang on the gap, and the coefficient above all on the assumption that electrons and holes have the same relaxation time. At 900 K they hold only for a perfect crystal, since a real one's defects can outnumber so few carriers. At 300 and 600 K the gap is too wide for the sums to give them.", "A null Seebeck coefficient at one doping is where the Fermi level would lie over 0.5 eV beyond the gap, which wasn't calculated."]}, "run_times": {"this_property": ["r²SCAN single point, 2 runs (4 atoms): 4 s (108 k-points) and 5 s (500 k-points) on 4 vCPUs.", "r²SCAN single point with band energies, 2 runs (4 atoms, 256 k-points): 4 s (bands at 3 k-points) and 31 s (bands at 150 k-points) on 4 vCPUs (AMD EPYC).", "r²SCAN+SOC single point with band energies, 3 runs (4 atoms, 196 k-points): from 14 s (bands at 16 k-points) to 23 s (bands at 12 k-points) on 4 vCPUs, summing to 52 s.", "r²SCAN+SOC single point with band energies, 2 runs (4 atoms, 196 k-points): 8 s (bands at 89 k-points) and 12 s (bands at 87 k-points) on 16 vCPUs (AMD EPYC).", "Gaussian-process model of a hybrid's correction to the bands, 3 runs: 1 to 2 s each on 4 vCPUs (Intel Xeon), summing to 4 s.", "HSE06+SOC single point with band energies, 2 runs (4 atoms, 75 k-points, light settings): 69 s (bands at 20 k-points) and 75 s (bands at 27 k-points) on 16 vCPUs (AMD EPYC).", "BoltzTraP2, band interpolation and Boltzmann transport (4 atoms, 10 bands, 216 irreducible k-points): 19 s on 4 vCPUs (Intel Xeon).", "BoltzTraP2, band interpolation and search for valleys (4 atoms, 10 bands, 216 irreducible k-points): 20 s on 4 vCPUs (Intel Xeon).", "Together these used 53 vCPU-minutes."]}}